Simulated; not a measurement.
{"material": "amorphous SiO₂/largely crystalline HfO₂ with an oxide layer of 50% Ag and 50% Dy", "family": "dipole layers between amorphous silica and largely crystalline hafnia", "design": {"dopant": "Ag", "codopant": "Dy", "share": 50}, "added_cations_1e14_per_cm2": {"Ag": 3.63, "Dy": 3.63}, "method": "Learned potentials made this structure. NEP89 quenched the two films, and PET-MAD relaxed them, and then, with every mass set to 25 u, melted the middle of the stack at 5000 K, held it at 3200 K for 4.5 ps, cooled it to 1400 K in 9 ps and then to 100 K, and relaxed it. r²SCAN in our DFT code at 500 eV (PAW, Γ point, dipole correction) then relaxed it for up to 12 steps, towards 0.12 eV/Å. Atoms tagged 0 stayed where the potentials put them, and those tagged 2 moved as one body. The undoped stacks' and crystalline oxides' values were calculated beforehand in our DFT code, with the same PAW files. A threshold shift is the vacuum step of a blank, which is the same stack with a layer of HfO₂, less this stack's. The learned potential is poor for open 4f shells, so it melted Y in place of Dy, and only the DFT relaxation tells the two apart. There Dy is trivalent, with its 4f electrons held in the core, so their levels are left out of the gap.", "check_against_measurements": "This method missed its check: for six elements, differences between mean shifts were 0.32 V off, where 0.25 was allowed and predicting no change gives 0.44. That supports a large change's direction, and not its size. The other quantities are unchecked. No measured shift was compared for Ag. Measured with Dy alone, in other stacks: about −0.25 V from a 1 nm cap, of which an unknown share reached the interface (Van Elshocht et al., Journal of Vacuum Science and Technology B 27, 209, 2009).", "limits": "There is no silicon channel, gate metal or fixed charge, and the layer was put at the interface by hand. The potentials have no explicit long-range electrostatics. PET-MAD's energies favour large dipoles more than r²SCAN's do, so it probably exaggerates differences between layers. The slab's free faces can set its gap. The melt's height is fixed by an assumed volume for each oxide, which the added thickness mostly repeats.", "note": "This is one small glass. Its step scatters from glass to glass by 0.6 to 1.2 V, depending on the layer, so only the mean of many is a prediction. A state's shares are as our DFT code divides it among the atoms, and another division would give other shares.", "caution": "Some of these results are doubtful; see the notes after them.", "zero_of_the_shifts": "The blank only adds HfO₂ to HfO₂, which should shift nothing, yet its vacuum step lies 0.26 ± 0.05 V from that of the stack with no layer, for an unknown cause. So the zero of these shifts is unsure by about that much, and those from the blank were mostly more negative than the measured ones.", "threshold_shift_of_all_cells_V": {"mean": -0.834, "standard_error": 0.084, "cells": 120, "mean_from_the_stack_with_no_layer": -0.566}, "r2SCAN": {"vacuum_step_hafnia_less_silica_eV": -0.475, "slab_gap_eV": 2.547, "highest_filled_state_shares": {"O": 0.49, "Si": 0.0, "Hf": 0.03, "Ag": 0.47, "Dy": 0.0}, "lowest_empty_state_shares": {"O": 0.45, "Si": 0.03, "Hf": 0.04, "Ag": 0.45, "Dy": 0.03}, "threshold_shift_V": -0.615, "largest_force_left_eV_per_angstrom": 0.068, "dopants": {"Ag": {"effective_coordination_number": 3.79, "oxygen_bond_angstrom": 2.395, "share_of_its_oxygens_on_Si": 0.47, "share_of_its_oxygens_on_Hf": 0.6}, "Dy": {"effective_coordination_number": 5.58, "oxygen_bond_angstrom": 2.274, "share_of_its_oxygens_on_Si": 0.15, "share_of_its_oxygens_on_Hf": 0.85}}, "Si_O_Si_bridges": 46, "oxygens_on_one_Si": 4, "O_O_bonds": 0}, "structure_from_the_learned_potentials": {"cell_angstrom": [10.5, 10.5, 29.0], "elements": "O O O Si O O Si Si O O O O O O Si O O Si Si O O O Si O O Si Si Si Si O O O Si Si O O O O O O O O O Si O Si O O O O O O Si Si Si O Si O Si O Si O O Si O Si Si O O O O O O O Hf Hf O O O Hf O O O Hf O Hf Hf O O O O Hf O Hf O O Hf O Hf O Hf O O Hf O Hf O O O O O O Hf O O O O Hf Hf Hf O O O O O Hf O Hf O O O Hf Hf Hf O O Hf O Hf O O O O O O Ag Dy Ag O O Dy Dy O Ag O O Ag O Dy O", "tags": "0101010001001100011110011111000000101000011100110011001110000000111100112121111221111222211111112111122221221222211122112221111212112112212211211111111111111111", "positions_angstrom": [[1.491, 1.993, 8.811], [2.16, 4.184, 10.32], [9.067, 2.102, 5.305], [5.885, 9.488, 10.567], [9.126, 8.83, 7.463], [2.685, 5.994, 12.167], [10.117, 4.784, 8.187], [3.852, 3.66, 6.474], [1.049, 8.034, 7.53], [5.363, 8.071, 10.1], [8.272, 7.332, 5.462], [5.706, 0.946, 8.032], [7.53, 1.978, 9.886], [0.342, 10.1, 9.063], [5.2, 6.271, 7.089], [8.322, 10.027, 5.268], [3.523, 3.583, 8.034], [0.818, 0.913, 9.83], [2.023, 4.535, 11.918], [0.408, 4.567, 12.227], [8.912, 8.92, 11.603], [2.605, 4.09, 5.562], [10.39, 8.672, 8.465], [1.956, 0.507, 10.97], [8.943, 6.211, 11.571], [8.59, 1.971, 11.122], [7.973, 9.797, 12.574], [9.576, 4.736, 11.321], [1.323, 4.971, 5.936], [8.034, 4.657, 5.659], [4.728, 7.453, 6.083], [4.507, 6.543, 8.536], [7.152, 0.854, 8.783], [3.943, 8.838, 6.379], [2.786, 7.895, 10.367], [4.949, 4.838, 6.384], [9.993, 4.656, 9.763], [9.481, 3.463, 7.483], [6.614, 1.457, 5.586], [8.233, 0.871, 7.564], [0.058, 4.29, 5.197], [7.109, 9.976, 9.63], [2.616, 3.498, 12.974], [3.973, 7.896, 9.239], [1.112, 4.947, 7.564], [1.286, 8.006, 5.917], [10.085, 1.591, 10.617], [3.766, 2.259, 10.244], [4.82, 10.1, 5.952], [6.773, 6.34, 7.35], [8.615, 3.486, 11.701], [10.017, 7.65, 9.637], [9.26, 3.594, 5.866], [5.319, 1.043, 6.442], [2.703, 3.049, 9.299], [2.669, 8.459, 13.176], [3.568, 0.909, 11.092], [9.29, 6.03, 7.548], [9.034, 8.709, 5.838], [0.013, 8.662, 5.189], [8.076, 6.075, 6.466], [2.578, 8.879, 5.528], [1.52, 6.485, 5.44], [8.101, 0.973, 5.941], [6.414, 9.493, 12.108], [2.265, 7.546, 11.908], [9.726, 7.599, 11.213], [0.639, 7.612, 11.964], [3.565, 8.89, 7.958], [4.25, 2.17, 6.046], [4.554, 10.368, 10.384], [8.211, 0.888, 12.271], [6.931, 5.424, 23.105], [4.173, 8.74, 15.814], [4.219, 5.661, 23.205], [0.021, 9.209, 18.323], [2.468, 3.689, 19.822], [8.573, 5.109, 17.657], [8.15, 9.301, 14.062], [4.336, 1.758, 23.244], [8.243, 0.309, 23.247], [4.075, 1.433, 15.631], [9.769, 2.427, 18.173], [7.635, 2.563, 15.43], [3.768, 3.182, 17.678], [7.001, 7.351, 22.418], [1.437, 3.617, 21.635], [5.298, 7.374, 23.638], [0.017, 3.541, 23.224], [8.317, 1.418, 20.907], [6.993, 8.801, 16.925], [10.128, 3.926, 17.028], [9.175, 3.915, 15.299], [2.5, 1.596, 16.699], [7.056, 2.911, 17.407], [10.114, 8.717, 16.315], [9.594, 9.131, 23.04], [9.526, 7.728, 19.096], [2.584, 4.908, 17.9], [6.137, 5.782, 16.457], [8.03, 1.839, 18.962], [8.06, 8.109, 23.811], [8.346, 6.234, 21.274], [9.209, 5.161, 22.798], [5.726, 2.008, 21.811], [3.952, 2.418, 19.452], [2.75, 2.168, 22.162], [4.929, 5.448, 21.39], [1.265, 10.12, 19.703], [2.365, 5.074, 22.642], [3.014, 0.05, 23.404], [8.518, 9.065, 21.329], [6.421, 3.93, 21.656], [0.583, 5.268, 18.296], [2.261, 7.225, 20.133], [7.881, 3.973, 19.926], [10.292, 6.821, 23.284], [4.209, 8.988, 22.874], [4.728, 7.06, 16.931], [3.0, 8.862, 19.362], [4.666, 3.708, 23.719], [5.527, 0.069, 23.364], [8.054, 3.348, 22.703], [2.879, 6.324, 16.419], [8.888, 10.42, 18.125], [9.171, 5.761, 19.474], [4.412, 5.662, 18.413], [9.42, 1.853, 22.581], [4.799, 8.502, 18.462], [0.241, 0.403, 23.192], [1.586, 3.444, 16.533], [6.441, 4.796, 18.271], [6.863, 0.168, 21.738], [8.49, 9.99, 15.916], [9.22, 1.239, 15.213], [2.912, 7.401, 23.1], [1.723, 0.272, 21.671], [1.61, 0.173, 15.652], [1.329, 6.878, 21.893], [5.834, 8.822, 21.471], [0.441, 1.902, 21.14], [0.097, 5.201, 21.102], [0.871, 8.847, 22.007], [3.51, 9.872, 21.062], [6.827, 0.717, 15.867], [0.216, 2.597, 14.051], [1.939, 8.444, 15.538], [4.823, 9.351, 13.779], [5.554, 3.44, 19.686], [6.496, 0.367, 19.375], [7.274, 8.674, 19.14], [5.266, 10.329, 17.008], [1.9, 8.661, 17.683], [8.29, 6.906, 16.282], [3.463, 0.705, 18.326], [6.394, 3.093, 14.062], [1.68, 0.297, 13.437], [3.963, 0.952, 12.636], [4.392, 2.636, 13.888], [7.084, 6.496, 19.13]]}, "structure_after_r2SCAN": {"cell_angstrom": [10.5, 10.5, 29.0], "elements": "O O O Si O O Si Si O O O O O O Si O O Si Si O O O Si O O Si Si Si Si O O O Si Si O O O O O O O O O Si O Si O O O O O O Si Si Si O Si O Si O Si O O Si O Si Si O O O O O O O Hf Hf O O O Hf O O O Hf O Hf Hf O O O O Hf O Hf O O Hf O Hf O Hf O O Hf O Hf O O O O O O Hf O O O O Hf Hf Hf O O O O O Hf O Hf O O O Hf Hf Hf O O Hf O Hf O O O O O O Ag Dy Ag O O Dy Dy O Ag O O Ag O Dy O", "tags": "0101010001001100011110011111000000101000011100110011001110000000111100112121111221111222211111112111122221221222211122112221111212112112212211211111111111111111", "positions_angstrom": [[1.491, 1.993, 8.811], [2.198, 4.225, 10.29], [9.067, 2.102, 5.305], [5.919, 9.475, 10.561], [9.126, 8.83, 7.463], [2.752, 6.068, 12.132], [10.117, 4.784, 8.187], [3.852, 3.66, 6.474], [1.049, 8.034, 7.53], [5.386, 8.068, 10.078], [8.272, 7.332, 5.462], [5.706, 0.946, 8.032], [7.546, 2.003, 9.855], [0.359, 10.097, 9.057], [5.2, 6.271, 7.089], [8.322, 10.027, 5.268], [3.523, 3.583, 8.034], [0.84, 0.904, 9.837], [2.079, 4.616, 11.88], [0.469, 4.649, 12.185], [8.976, 8.956, 11.639], [2.605, 4.09, 5.562], [10.39, 8.672, 8.465], [2.006, 0.518, 10.951], [8.971, 6.241, 11.584], [8.61, 1.998, 11.094], [8.008, 9.84, 12.574], [9.611, 4.772, 11.322], [1.323, 4.971, 5.936], [8.034, 4.657, 5.659], [4.728, 7.453, 6.083], [4.507, 6.543, 8.536], [7.152, 0.854, 8.783], [3.943, 8.838, 6.379], [2.801, 7.948, 10.349], [4.949, 4.838, 6.384], [10.005, 4.673, 9.757], [9.481, 3.463, 7.483], [6.614, 1.457, 5.586], [8.233, 0.871, 7.564], [0.058, 4.29, 5.197], [7.136, 9.973, 9.619], [2.69, 3.573, 12.921], [3.984, 7.903, 9.236], [1.112, 4.947, 7.564], [1.286, 8.006, 5.917], [10.102, 1.578, 10.614], [3.789, 2.266, 10.208], [4.82, 10.1, 5.952], [6.773, 6.34, 7.35], [8.663, 3.51, 11.677], [10.011, 7.668, 9.644], [9.26, 3.594, 5.866], [5.319, 1.043, 6.442], [2.703, 3.053, 9.295], [2.733, 8.594, 13.115], [3.615, 0.927, 11.077], [9.29, 6.03, 7.548], [9.034, 8.709, 5.838], [0.013, 8.662, 5.189], [8.076, 6.075, 6.466], [2.578, 8.879, 5.528], [1.52, 6.485, 5.44], [8.101, 0.973, 5.941], [6.471, 9.45, 12.088], [2.312, 7.623, 11.907], [9.764, 7.626, 11.231], [0.688, 7.634, 11.949], [3.565, 8.89, 7.958], [4.25, 2.17, 6.046], [4.6, 10.372, 10.385], [8.162, 0.922, 12.212], [7.173, 5.994, 22.96], [4.324, 9.272, 15.785], [4.461, 6.231, 23.06], [0.233, 9.758, 18.194], [2.744, 4.252, 19.699], [8.824, 5.664, 17.482], [8.193, 9.462, 14.092], [4.577, 2.328, 23.099], [8.485, 0.879, 23.102], [4.279, 1.895, 15.548], [9.986, 2.902, 17.967], [7.85, 2.995, 15.268], [4.008, 3.682, 17.577], [7.242, 7.921, 22.273], [1.678, 4.187, 21.49], [5.539, 7.944, 23.492], [0.258, 4.111, 23.079], [8.55, 1.979, 20.75], [7.143, 9.26, 16.833], [10.349, 4.442, 16.888], [9.423, 4.304, 15.148], [2.715, 2.112, 16.635], [7.292, 3.444, 17.238], [10.332, 9.218, 16.194], [9.835, 9.701, 22.895], [9.751, 8.282, 18.965], [2.817, 5.414, 17.791], [6.36, 6.294, 16.296], [8.239, 2.378, 18.807], [8.301, 8.679, 23.666], [8.588, 6.804, 21.128], [9.451, 5.73, 22.653], [5.968, 2.577, 21.666], [4.213, 2.949, 19.356], [2.991, 2.737, 22.017], [5.171, 6.018, 21.245], [1.467, 10.667, 19.572], [2.606, 5.643, 22.496], [3.255, 0.62, 23.259], [8.76, 9.634, 21.184], [6.663, 4.499, 21.511], [0.814, 5.78, 18.175], [2.527, 7.747, 20.001], [8.142, 4.514, 19.746], [10.534, 7.39, 23.139], [4.45, 9.557, 22.729], [4.988, 7.585, 16.851], [3.218, 9.404, 19.247], [4.908, 4.278, 23.574], [5.769, 0.638, 23.219], [8.296, 3.918, 22.558], [3.105, 6.857, 16.331], [9.056, 10.919, 17.972], [9.417, 6.308, 19.317], [4.671, 6.167, 18.27], [9.662, 2.422, 22.436], [5.019, 9.026, 18.39], [0.483, 0.973, 23.046], [1.824, 3.968, 16.429], [6.695, 5.318, 18.109], [7.105, 0.738, 21.593], [8.65, 10.416, 15.837], [9.357, 1.587, 14.94], [3.154, 7.971, 22.955], [1.964, 0.841, 21.526], [1.821, 0.648, 15.66], [1.57, 7.448, 21.748], [6.075, 9.392, 21.326], [0.678, 2.474, 20.995], [0.339, 5.766, 20.955], [1.112, 9.417, 21.862], [3.744, 10.434, 20.922], [7.037, 1.194, 15.798], [0.501, 2.846, 14.058], [2.124, 8.837, 15.511], [4.942, 9.469, 13.741], [5.807, 3.995, 19.545], [6.686, 0.943, 19.192], [7.495, 9.193, 19.028], [5.463, 10.847, 16.956], [2.09, 9.134, 17.615], [8.446, 7.315, 15.856], [3.674, 1.221, 18.243], [6.588, 3.445, 13.893], [1.796, 0.52, 13.454], [4.07, 1.05, 12.596], [4.612, 2.834, 13.698], [7.322, 7.025, 18.966]]}, "notes_on_the_results": {"known_limit": "Where our DFT code holds a lanthanide's 4f shell in the core, it uses pslibrary's PAW files with an added f projector. That projector was set by agreement with VASP, so a repeat in VASP isn't wholly independent. "}, "run_times": ["melt and quench of 2 cells with the learned potential PET-MAD, 64 runs (160 atoms): 2,062 to 4,887 s each on 4 vCPUs (AMD EPYC, Intel Xeon).", "r²SCAN relaxation in our DFT code, 120 runs (160 atoms): 135 to 909 s each on 16 vCPUs (AMD EPYC, Intel Xeon).", "HSE06 single point in our DFT code, 3 runs (160 atoms): 547 to 818 s each on 16 vCPUs (AMD EPYC)."]}